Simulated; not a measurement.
{"formula": "Li3Ce2HfS6", "space_group": "C2/m", "property": "magnetic ground state among collinear orders", "method": {"name": "r²SCAN", "program": "dft", "known_error": "On compounds of Ce, Yb and the actinides in our tests, it told rightly whether a magnet has a net moment or is an antiferromagnet in 29 of 41, and gave moments to 30 of 43 that have no magnetic order. Its competing phases and elements may have used any of our builds. Put on one zero, their energies agreed within 0.13 meV per atom in nine of ten, but about one magnetic run in fifty ended in another state."}, "notes": ["The moments are spins alone, and a site's is that within a sphere whose radius is about 0.4 of its atom's shortest bond.", "The values with spin–orbit coupling rest on a further run, with no atom moved and the spins started along c. All the others leave it out. A small change in Ce's spin doesn't show that the coupling matters little.", "r²SCAN leaves the 4f electron of trivalent Ce at the Fermi level, which can make an insulator a metal. A partly filled 4f shell has several states in r²SCAN, and a calculation can end in one that is up to 0.1 eV per atom above the lowest.", "r²SCAN can give a metal moments that are too large, or that the real one lacks, and can choose the wrong order.", "The moment on Ce is the spin alone, without the orbital moment, which opposes the spin and is usually larger."], "caution": "Some of these results are doubtful; see the notes after them.", "structure": {"cell": {"a": 6.798, "b": 11.946, "c": 6.539, "beta": 109.15}, "sites": [["Li", "2a", 0, 0, 0], ["Li", "4g", 0, 0.3593, 0], ["Ce", "4h", 0, 0.1695, 0.5], ["Hf", "2d", 0, 0.5, 0.5], ["S", "4i", 0.2688, 0, 0.7454], ["S", "8j", 0.2321, 0.3495, 0.7537]], "relaxed_in": "r²SCAN", "starting_structure": "a calculated one from the Alexandria database"}, "values": {"magnetic_order": "antiferromagnetic", "kind_of_order_is_decided_in_this_method": true, "net_moment_μB_per_formula_unit": 0.0, "site_moments_μB": {"Ce": [1.02, -1.02]}, "with_spin_orbit": {"sizes_of_spin_moments_μB": {"Ce": 1.01}}, "without_it_on_the_same_k_points": {"sizes_of_spin_moments_μB": {"Ce": 1.02}}, "list_of_orders": [{"order": "the ground state's order (spins opposed in half of the Ce–Ce pairs at 3.89 Å, all at 4.09 Å and none at 6.53 Å)", "energy_meV_per_magnetic_atom": -40}, {"order": "spins opposed in half of the Ce–Ce pairs at 3.89 Å, none at 4.09 Å and none at 6.53 Å", "energy_meV_per_magnetic_atom": -39}, {"order": "spins opposed in half of the Ce–Ce pairs at 3.89 Å, all at 4.09 Å and all at 6.53 Å", "energy_meV_per_magnetic_atom": -38}, {"order": "spins opposed in all of the Ce–Ce pairs at 3.89 Å, all at 4.09 Å and all at 6.53 Å", "energy_meV_per_magnetic_atom": -37}, {"order": "parallel spins", "energy_meV_per_magnetic_atom": 0}]}, "ground_state": {"method": "r²SCAN", "program": "dft", "energy_above_hull_meV_per_atom": 65}, "notes_on_the_results": {"notes": ["By their coarse meshes of k-points, the list's energies can be several meV off.", "Spins are opposed in half of the Ce–Ce pairs at 3.91 Å and in all at 4.05 Å. The spins form (110) layers 1.9 to 3.7 Å apart, two up and two down.", "This is the lowest state found from 14 collinear starts. The list's distances and energies, per Ce, are from rougher runs with fewer k-points, on the structure relaxed from parallel spins. With the two compared states relaxed and with the full k-points, this state lies 39 meV per Ce below parallel spins. The list leaves out further states, from −35 up."]}}